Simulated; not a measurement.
{"formula": "Ag2TeSe2S", "space_group": "Cc", "property": "band gap", "method": {"name": "HSE06, without phonons or spin–orbit coupling, but for the values that name the coupling", "program": "dft", "known_error": "In our tests on 80 compounds of Cu or Ag, HSE06 missed the measured gap by 0.35 eV on average, and was usually too narrow."}, "notes": ["HSE06's band edges were sought on its k-mesh, at points where the ground state's bands lie at or near their edges, and where its own levels pointed to a narrower gap. So a place that symmetry doesn't fix is usually taken from those bands, and is only rough.", "The change that spin–orbit coupling makes to the gap is from HSE06 made self-consistent with it.", "Coordinates of k are in the reciprocal axes of the conventional cell."], "caution": "The crystal's structure or ground state is in some doubt; see the notes after the results.", "structure": {"cell": {"a": 6.878, "b": 11.941, "c": 7.111, "beta": 109.35}, "sites": [["Ag", "4a", -0.0087, 0.0714, -0.014], ["Ag", "4a", 0, 0.2633, 0.5], ["Te", "4a", -0.0012, 0.4154, 1.0071], ["Se", "4a", 0.2067, 0.244, 0.1808], ["Se", "4a", 0.2404, 0.102, 0.7061], ["S", "4a", 0.2353, 0.4462, 0.7063]], "relaxed_in": "r²SCAN+rVV10", "starting_structure": "a calculated one from the Open Quantum Materials Database"}, "values": {"band_gap_eV": 1.03, "gap_type": "indirect", "valence_top_at": "near k = (0, 0.84, 0)", "conduction_bottom_at": "near k = (0.19, 1, −0.18)", "least_direct_gap_eV": 1.1, "least_direct_gap_at": "near k = (0, 0.92, 0)", "band_gap_with_spin_orbit_eV": 0.92, "least_direct_gap_with_spin_orbit_eV": 0.96}, "ground_state": {"method": "r²SCAN+rVV10", "program": "dft", "energy_above_hull_meV_per_atom": 15, "band_gap_eV": 0.55, "band_gap_with_spin_orbit_eV": 0.46, "magnetic_order": "none"}, "notes_on_the_results": {"notes": ["At their nearest, the two edges' k-points lie 0.22 Å⁻¹ apart.", "The remaining notes are on the crystal's structure and ground state.", "The crystal's relaxation moved far from the starting structure.", "Another structure of this formula, one from OQMD in space group Cc too but with its atoms arranged differently, lies 12 meV per atom below the crystal."]}, "run_times": {"this_property": ["HSE06 single point with band energies, 2 runs (12 atoms): 24 s (18 k-points, bands at 3 k-points) and 71 s (4×4×4 k-mesh, bands at 8 k-points) on 16 vCPUs (AMD EPYC).", "HSE06 single point (12 atoms, 4×4×4 k-mesh): 37 s on 16 vCPUs (AMD EPYC).", "HSE06+SOC single point with band energies (12 atoms, 18 k-points, bands at 3 k-points): 2.1 min on 32 vCPUs (AMD EPYC).", "Together these used 1.7 vCPU-hours."]}}